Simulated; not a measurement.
{"formula": "C14H8Cl2CuO4", "space_group": "P2_1/c", "property": "effective masses", "method": {"name": "r²SCAN+rVV10 without spin–orbit coupling or phonons, as the bare bands' conductivity masses, averaged over each edge's carriers at 300 K", "program": "The DFT code and BoltzTraP2 26.3.1"}, "notes": ["A carrier's mass is the harmonic mean over directions.", "The distance to the next band is the least at one k-point, among the states within 0.1 eV of the edge.", "The moments are held in their order, which a real crystal may have lost at 300 K. Another order, even of nearly the same energy, can halve or double a heavy mass.", "Values are capped at 50 mₑ. A heavier mass is only rough, and the interpolation's noise can make it far too light.", "Coordinates of k are in the reciprocal axes of the conventional cell.", "The remaining notes are on the crystal's structure and ground state.", "r²SCAN binds monovalent Cu in oxides too weakly against divalent Cu and the metal, by about 0.1 eV for each Cu atom in our test against measurement. So it makes Cu₂O unstable against CuO and Cu, though the real one is stable. r²SCAN binds monovalent Cu in halides too weakly against divalent Cu and the metal, by 0.3 to 0.5 eV for each Cu atom in our tests against measurement. So it makes the real CuCl, CuBr and CuI unstable, and halides with less Cu too stable.", "Without a U, the gap in r²SCAN+rVV10 of a compound with moments on an open d shell can be several times too narrow.", "r²SCAN+rVV10 can choose the wrong magnetic order, or give one to a crystal that really has none."], "caution": "Some of these results are doubtful; see the notes after them.", "values": {"electron_mass_mₑ": "over 50", "electron_masses_by_direction_mₑ": {"along b": 47, "along c": "over 50", "normal to the bc plane": "over 50"}, "electron_density_of_states_mass_mₑ": 13, "effective_density_of_conduction_states_at_300_K_per_cm3": 1.1e+21, "conduction_bottom_at": "zone-boundary point k = (0, 0, 0.5)", "distance_to_the_next_conduction_band_of_its_spin_eV": 0.46, "hole_mass_mₑ": 6.6, "hole_masses_by_direction_mₑ": {"along b": 2.9, "at 15° from [10−1]": 11, "at 9° from [101]": "over 50"}, "hole_density_of_states_mass_mₑ": 4.3, "effective_density_of_valence_states_at_300_K_per_cm3": 2.3e+20, "valence_top_at": "Γ", "distance_to_the_next_valence_band_of_its_spin_eV": 0.06}, "structure": {"cell": {"a": 13.704, "b": 3.746, "c": 12.273, "beta": 103.59}, "sites": [["Cu", "2a", 0, 0, 0], ["H", "4e", 0.1018, -0.0012, 0.735], ["H", "4e", 0.2497, 0.2089, 0.2466], ["H", "4e", 0.2693, 0.6732, 0.1377], ["H", "4e", 0.4067, 0.6834, 0.5474], ["C", "4e", 0.0968, 0.0732, 0.8199], ["C", "4e", 0.1766, 0.2185, 0.3838], ["C", "4e", 0.18, 0.1108, 0.4965], ["C", "4e", 0.2552, 0.1272, 0.3325], ["C", "4e", 0.2656, 0.5851, 0.0528], ["C", "4e", 0.3366, 0.56, 0.8912], ["C", "4e", 0.3423, 0.666, 0.0022], ["O", "4e", 0.0216, 0.5362, 0.3515], ["O", "4e", 0.1102, 0.1806, 0.5488], ["Cl", "4e", 0.4326, 0.6796, 0.8275]], "relaxed_in": "r²SCAN+rVV10", "starting_structure": "a measured one from the Crystallography Open Database"}, "ground_state": {"method": "r²SCAN+rVV10", "program": "dft", "energy_above_hull_meV_per_atom": 288, "magnetic_order": "antiferromagnetic"}, "notes_on_the_results": {"notes": ["Electrons, whose edge lies at the zone-boundary point k = (0, 0, 0.5): 47.3 mₑ along b, 81 along c and 2800 normal to the bc plane, with a harmonic mean of 89. Their density-of-states mass, with all bands and valleys, is 12.6 mₑ. At the edge's own wavevector, the next band of its spin lies 0.49 eV higher. Among the states within 0.1 eV of the edge, that vertical distance falls to about 0.46 eV.", "Holes, whose edge lies at Γ: 2.88 mₑ along b, 10.9 at 15° from [10−1] and 60 at 9° from [101], with a harmonic mean of 6.58. Their density-of-states mass, with all bands and valleys, is 4.34 mₑ. At the edge's own wavevector, the next band of its spin lies 0.16 eV lower. Among the states within 0.1 eV of the edge, that vertical distance falls to about 0.06 eV.", "HSE06 puts the conduction bottom at zone-boundary point k = (0.5, 0, −0.5), so the electrons' masses may differ from these.", "The gap of these bands, 1.54 eV, is well under HSE06's, 2.75, but HSE06 can overstate the gaps of such compounds, so either may be the nearer."], "on_the_method": {"known_error": "We have no test on magnets or on crystals of molecules or on bands as narrow as its electrons' and holes', whose masses depend strongly on the functional, and whose real carriers often hop as small polarons."}}, "run_times": {"this_property": ["r²SCAN+rVV10 single point with band energies, 4 runs (58 atoms, 60 k-points, spin-polarised): from 2.1 min (bands at 43 k-points) to 6.0 min (bands at 320 k-points) on 16 vCPUs (Intel Xeon), summing to 16 min.", "BoltzTraP2, band interpolation and Boltzmann transport (58 atoms, 16 bands, 125 irreducible k-points): 6 s on 4 vCPUs (AMD EPYC).", "Together these used 4.2 vCPU-hours."]}}